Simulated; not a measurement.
{"material": "amorphous SiO₂/largely crystalline HfO₂ with an oxide layer of 75% Tb and 25% Pr", "family": "dipole layers between amorphous silica and largely crystalline hafnia", "design": {"dopant": "Pr", "codopant": "Tb", "share": 75}, "added_cations_1e14_per_cm2": {"Pr": 1.81, "Tb": 5.44}, "method": "Learned potentials made this structure. NEP89 quenched the two films, and PET-MAD relaxed them, and then, with every mass set to 25 u, melted the middle of the stack at 5000 K, held it at 3200 K for 4.5 ps, cooled it to 1400 K in 9 ps and then to 100 K, and relaxed it. r²SCAN in our DFT code at 500 eV (PAW, Γ point, dipole correction) then relaxed it for up to 12 steps, towards 0.12 eV/Å. Atoms tagged 0 stayed where the potentials put them, and those tagged 2 moved as one body. The undoped stacks' and crystalline oxides' values were calculated beforehand in our DFT code, with the same PAW files. A threshold shift is the vacuum step of a blank, which is the same stack with a layer of HfO₂, less this stack's. The learned potential is poor for open 4f shells, so it melted La in place of Pr, and only the DFT relaxation tells the two apart. There Pr is trivalent, with its 4f electrons held in the core, so their levels are left out of the gap. The learned potential is poor for open 4f shells, so it melted Y in place of Tb, and only the DFT relaxation tells the two apart. There Tb is trivalent, with its 4f electrons held in the core, so their levels are left out of the gap.", "check_against_measurements": "This method missed its check: for six elements, differences between mean shifts were 0.32 V off, where 0.25 was allowed and predicting no change gives 0.44. That supports a large change's direction, and not its size. The other quantities are unchecked. No measured shift was compared for Pr. No measured shift was compared for Tb.", "limits": "There is no silicon channel, gate metal or fixed charge, and the layer was put at the interface by hand. The potentials have no explicit long-range electrostatics. PET-MAD's energies favour large dipoles more than r²SCAN's do, so it probably exaggerates differences between layers. The slab's free faces can set its gap. The melt's height is fixed by an assumed volume for each oxide, which the added thickness mostly repeats.", "note": "This is one small glass. Its step scatters from glass to glass by 0.6 to 1.2 V, depending on the layer, so only the mean of many is a prediction. A state's shares are as our DFT code divides it among the atoms, and another division would give other shares.", "caution": "Some of these results are doubtful; see the notes after them.", "zero_of_the_shifts": "The blank only adds HfO₂ to HfO₂, which should shift nothing, yet its vacuum step lies 0.26 ± 0.05 V from that of the stack with no layer, for an unknown cause. So the zero of these shifts is unsure by about that much, and those from the blank were mostly more negative than the measured ones.", "threshold_shift_of_all_cells_V": {"mean": -0.464, "standard_error": 0.074, "cells": 128, "mean_from_the_stack_with_no_layer": -0.199}, "r2SCAN": {"vacuum_step_hafnia_less_silica_eV": -0.557, "slab_gap_eV": 4.02, "highest_filled_state_shares": {"O": 0.97, "Si": 0.0, "Hf": 0.03, "Pr": 0.0, "Tb": 0.01}, "lowest_empty_state_shares": {"O": 0.53, "Si": 0.04, "Hf": 0.17, "Pr": 0.15, "Tb": 0.1}, "threshold_shift_V": -1.068, "largest_force_left_eV_per_angstrom": 0.305, "dopants": {"Pr": {"effective_coordination_number": 5.34, "oxygen_bond_angstrom": 2.408, "share_of_its_oxygens_on_Si": 0.44, "share_of_its_oxygens_on_Hf": 0.44}, "Tb": {"effective_coordination_number": 5.59, "oxygen_bond_angstrom": 2.302, "share_of_its_oxygens_on_Si": 0.34, "share_of_its_oxygens_on_Hf": 0.69}}, "Si_O_Si_bridges": 42, "oxygens_on_one_Si": 12, "O_O_bonds": 0}, "structure_from_the_learned_potentials": {"cell_angstrom": [10.5, 10.5, 29.0], "elements": "O Si O O O O O O O O O O O Si Si Si O O Si Si O O O O Si Si O Si Si O Si O Si O O O O Si O Si Si O O O Si O O O O O Si O O O O O O O Si O Si O Si O O Si Si Si Si O O O O Hf O O O Hf O O O Hf O O Hf O O Hf Hf O O Hf O O O O Hf O O O O Hf Hf O Hf O Hf Hf O Hf O O O Hf O O Hf O O Hf O O O Hf Hf O Hf O O O O Hf Hf O O Hf O O O O O Hf O O Pr Pr O O O Tb O Tb O Tb O Tb O O O O O O Tb Tb", "tags": "10011000111011110011001000001110011011000111110101101001111000011100110012112122211122112221111112212122222121121222112122112111221221122111222111111111111111111111", "positions_angstrom": [[7.146, 8.213, 11.756], [8.002, 7.991, 5.967], [7.133, 3.147, 7.338], [7.79, 6.549, 9.374], [4.125, 2.437, 14.349], [8.863, 3.274, 5.43], [6.727, 7.056, 5.58], [1.797, 2.548, 8.417], [8.802, 6.373, 12.026], [1.568, 9.438, 11.16], [4.885, 4.528, 13.086], [3.029, 1.208, 6.503], [9.731, 8.644, 12.804], [8.946, 0.977, 12.805], [1.862, 3.271, 11.118], [2.661, 8.235, 11.334], [7.755, 9.486, 5.305], [6.931, 1.698, 5.081], [5.362, 3.019, 13.505], [6.511, 9.764, 11.759], [6.109, 5.636, 7.713], [7.339, 0.576, 7.441], [2.19, 1.653, 11.248], [2.779, 5.827, 8.319], [5.842, 5.8, 6.126], [6.678, 1.872, 8.208], [9.803, 2.257, 7.886], [6.895, 0.259, 5.883], [4.944, 9.21, 9.378], [9.126, 3.706, 15.16], [7.57, 4.131, 15.269], [10.271, 7.116, 8.098], [10.006, 3.238, 6.567], [0.029, 0.731, 12.406], [5.894, 2.221, 12.169], [5.298, 10.439, 5.885], [4.986, 5.922, 10.071], [7.159, 2.792, 11.267], [10.113, 4.796, 7.013], [2.876, 5.554, 6.719], [8.895, 7.682, 8.756], [7.111, 2.134, 9.758], [7.142, 4.37, 11.284], [5.986, 10.114, 10.24], [8.839, 7.955, 11.688], [2.298, 0.98, 16.712], [8.03, 8.326, 7.552], [3.021, 4.157, 10.381], [1.516, 6.285, 6.134], [7.868, 0.082, 12.005], [1.039, 0.465, 11.164], [4.183, 9.732, 8.05], [8.572, 2.449, 12.132], [0.881, 2.665, 5.918], [4.234, 6.1, 5.995], [9.269, 8.426, 10.152], [5.402, 9.841, 12.9], [3.933, 8.739, 10.517], [3.323, 5.658, 9.85], [3.01, 3.944, 6.525], [10.464, 6.344, 6.674], [6.355, 4.455, 5.311], [4.367, 0.51, 7.088], [0.399, 3.308, 10.312], [0.273, 0.73, 9.747], [6.2, 6.478, 9.043], [2.219, 2.569, 6.837], [7.271, 3.165, 5.725], [0.364, 2.205, 9.093], [5.723, 7.971, 8.762], [9.401, 7.14, 5.668], [5.075, 1.674, 7.991], [8.647, 9.608, 18.377], [9.15, 10.052, 23.491], [3.82, 7.649, 20.299], [0.486, 7.626, 20.232], [5.649, 8.588, 22.098], [9.772, 5.818, 19.723], [2.15, 0.811, 21.911], [2.15, 3.336, 22.099], [7.4, 0.845, 23.867], [5.724, 6.517, 15.976], [2.652, 3.506, 17.876], [8.893, 4.171, 19.158], [7.399, 7.47, 22.387], [3.898, 6.096, 23.859], [3.574, 5.084, 19.682], [5.323, 0.922, 19.614], [2.15, 10.053, 23.492], [3.901, 8.904, 23.919], [9.148, 0.805, 21.908], [7.243, 8.064, 18.452], [5.555, 6.687, 18.076], [4.016, 5.046, 16.025], [0.656, 10.101, 19.188], [9.161, 7.006, 18.212], [7.334, 3.242, 18.411], [3.9, 0.846, 23.862], [2.15, 8.586, 22.1], [4.05, 7.78, 16.194], [5.65, 6.062, 21.906], [2.209, 3.497, 19.783], [3.899, 2.221, 22.392], [9.149, 3.331, 22.103], [5.65, 4.805, 23.488], [7.396, 3.655, 23.918], [3.898, 7.472, 22.389], [3.254, 2.616, 16.206], [7.398, 8.904, 23.914], [4.301, 8.888, 14.285], [4.91, 10.228, 15.882], [0.401, 3.652, 23.918], [10.479, 9.243, 16.156], [5.65, 10.054, 23.491], [9.151, 8.583, 22.1], [0.397, 6.094, 23.868], [10.396, 8.65, 17.997], [2.498, 9.498, 15.007], [9.153, 6.055, 21.907], [2.277, 8.939, 19.937], [2.144, 6.06, 21.909], [3.9, 3.655, 23.917], [1.012, 5.141, 19.121], [3.246, 9.673, 16.938], [0.399, 7.466, 22.393], [3.841, 2.214, 20.262], [5.357, 5.912, 19.91], [6.158, 9.762, 18.691], [0.4, 8.902, 23.919], [7.399, 6.096, 23.859], [6.949, 8.122, 16.432], [2.149, 4.804, 23.491], [7.398, 2.218, 22.393], [6.142, 4.224, 19.547], [1.694, 3.315, 15.287], [0.4, 2.218, 22.392], [5.649, 3.338, 22.097], [7.234, 7.119, 20.228], [7.272, 1.771, 20.073], [0.55, 2.368, 20.242], [5.652, 0.812, 21.91], [9.15, 4.803, 23.491], [0.397, 0.843, 23.863], [3.578, 10.198, 18.983], [9.945, 4.776, 13.184], [10.419, 1.691, 15.914], [2.036, 8.134, 18.0], [5.733, 1.788, 17.832], [2.432, 6.717, 10.738], [0.77, 8.36, 14.277], [0.979, 6.177, 14.286], [6.912, 0.147, 16.757], [8.634, 1.71, 17.5], [9.421, 0.96, 19.614], [8.884, 0.881, 14.402], [6.474, 6.024, 12.461], [2.864, 8.064, 12.92], [6.975, 4.471, 16.744], [7.308, 5.557, 14.504], [1.582, 3.968, 12.529], [5.271, 7.14, 14.053], [6.643, 2.999, 14.545], [2.881, 5.911, 17.809], [2.856, 4.964, 14.086]]}, "structure_after_r2SCAN": {"cell_angstrom": [10.5, 10.5, 29.0], "elements": "O Si O O O O O O O O O O O Si Si Si O O Si Si O O O O Si Si O Si Si O Si O Si O O O O Si O Si Si O O O Si O O O O O Si O O O O O O O Si O Si O Si O O Si Si Si Si O O O O Hf O O O Hf O O O Hf O O Hf O O Hf Hf O O Hf O O O O Hf O O O O Hf Hf O Hf O Hf Hf O Hf O O O Hf O O Hf O O Hf O O O Hf Hf O Hf O O O O Hf Hf O O Hf O O O O O Hf O O Pr Pr O O O Tb O Tb O Tb O Tb O O O O O O Tb Tb", "tags": "10011000111011110011001000001110011011000111110101101001111000011100110012112122211122112221111112212122222121121222112122112111221221122111222111111111111111111111", "positions_angstrom": [[7.168, 8.207, 11.676], [8.002, 7.991, 5.967], [7.133, 3.147, 7.338], [7.77, 6.576, 9.382], [3.924, 2.38, 14.108], [8.863, 3.274, 5.43], [6.727, 7.056, 5.58], [1.797, 2.548, 8.417], [8.855, 6.344, 12.045], [1.58, 9.634, 11.343], [4.806, 4.563, 12.919], [3.029, 1.208, 6.503], [9.658, 8.71, 12.747], [8.781, 1.063, 12.819], [1.766, 3.519, 11.175], [2.602, 8.345, 11.302], [7.755, 9.486, 5.305], [6.931, 1.698, 5.081], [5.168, 3.033, 13.344], [6.553, 9.758, 11.683], [6.109, 5.636, 7.713], [7.339, 0.576, 7.441], [2.04, 1.914, 11.498], [2.779, 5.827, 8.319], [5.842, 5.8, 6.126], [6.678, 1.872, 8.208], [9.803, 2.257, 7.886], [6.895, 0.259, 5.883], [4.934, 9.213, 9.366], [8.876, 3.715, 15.18], [7.337, 4.161, 15.131], [10.271, 7.116, 8.098], [10.006, 3.238, 6.567], [-0.087, 0.829, 12.58], [5.804, 2.257, 12.041], [5.298, 10.439, 5.885], [4.948, 5.987, 10.071], [7.094, 2.826, 11.187], [10.113, 4.796, 7.013], [2.876, 5.554, 6.719], [8.895, 7.682, 8.756], [7.149, 2.064, 9.732], [7.018, 4.386, 10.991], [6.005, 10.1, 10.178], [8.849, 7.907, 11.655], [2.104, 1.265, 16.435], [8.03, 8.326, 7.552], [3.007, 4.229, 10.373], [1.516, 6.285, 6.134], [7.881, 0.122, 11.871], [0.977, 0.661, 11.347], [4.183, 9.732, 8.05], [8.446, 2.533, 12.146], [0.881, 2.665, 5.918], [4.234, 6.1, 5.995], [9.317, 8.403, 10.137], [5.461, 9.858, 12.834], [3.88, 8.852, 10.511], [3.299, 5.722, 9.843], [3.01, 3.944, 6.525], [10.464, 6.344, 6.674], [6.355, 4.455, 5.311], [4.367, 0.51, 7.088], [0.382, 3.466, 10.256], [0.255, 0.869, 9.901], [6.185, 6.484, 9.038], [2.219, 2.569, 6.837], [7.271, 3.165, 5.725], [0.356, 2.287, 9.121], [5.679, 7.961, 8.738], [9.401, 7.14, 5.668], [5.075, 1.674, 7.991], [8.421, 9.84, 17.882], [8.879, 10.272, 23.174], [3.576, 7.885, 20.0], [0.207, 7.895, 19.884], [5.379, 8.809, 21.781], [9.48, 6.065, 19.426], [1.879, 1.032, 21.594], [1.88, 3.557, 21.783], [7.13, 1.066, 23.55], [5.609, 6.54, 15.737], [2.203, 3.734, 17.478], [8.59, 4.426, 18.946], [7.128, 7.69, 22.071], [3.628, 6.317, 23.542], [3.272, 5.348, 19.209], [5.067, 1.116, 19.325], [1.88, 10.274, 23.176], [3.63, 9.125, 23.602], [8.877, 1.026, 21.591], [6.994, 8.277, 18.093], [5.344, 6.894, 17.748], [3.724, 5.025, 15.643], [0.401, 10.338, 18.943], [8.915, 7.241, 17.884], [7.031, 3.471, 18.255], [3.63, 1.066, 23.546], [1.88, 8.807, 21.783], [3.732, 7.707, 15.801], [5.38, 6.283, 21.589], [1.946, 3.733, 19.419], [3.629, 2.442, 22.075], [8.879, 3.552, 21.786], [5.38, 5.026, 23.171], [7.126, 3.876, 23.601], [3.628, 7.693, 22.072], [2.829, 3.016, 15.697], [7.128, 9.124, 23.598], [4.288, 9.001, 14.228], [4.751, 10.243, 15.821], [0.131, 3.873, 23.601], [10.527, 9.632, 16.001], [5.38, 10.275, 23.174], [8.881, 8.804, 21.783], [0.127, 6.314, 23.551], [10.185, 8.867, 17.792], [2.504, 9.813, 14.648], [8.883, 6.276, 21.59], [2.056, 9.18, 19.659], [1.874, 6.281, 21.592], [3.63, 3.876, 23.6], [0.7, 5.39, 18.812], [2.937, 9.989, 16.666], [0.129, 7.687, 22.076], [3.57, 2.458, 19.929], [5.026, 6.19, 19.585], [5.998, 9.982, 18.465], [0.13, 9.123, 23.602], [7.129, 6.317, 23.542], [6.717, 8.175, 16.036], [1.879, 5.025, 23.174], [7.128, 2.439, 22.076], [5.817, 4.487, 19.315], [1.128, 3.364, 14.869], [0.13, 2.438, 22.075], [5.379, 3.559, 21.78], [6.977, 7.378, 19.89], [7.008, 2.032, 19.851], [0.285, 2.608, 19.921], [5.382, 1.033, 21.594], [8.88, 5.024, 23.174], [0.127, 1.064, 23.546], [3.354, 10.428, 18.707], [10.064, 4.972, 13.608], [10.216, 1.711, 15.836], [1.832, 8.392, 17.717], [5.555, 1.994, 17.596], [2.394, 6.834, 10.663], [0.72, 8.632, 14.183], [0.988, 6.493, 14.586], [6.788, 0.488, 16.454], [8.384, 1.975, 17.34], [9.154, 1.196, 19.345], [8.529, 0.893, 14.396], [6.513, 6.006, 12.287], [2.796, 7.996, 12.863], [6.654, 4.644, 16.535], [7.229, 5.578, 14.328], [1.544, 4.508, 12.424], [5.104, 7.111, 13.789], [6.405, 3.014, 14.462], [2.488, 6.113, 17.329], [3.036, 5.833, 13.671]]}, "notes_on_the_results": {"known_limit": "Where our DFT code holds a lanthanide's 4f shell in the core, it uses pslibrary's PAW files with an added f projector. That projector was set by agreement with VASP, so a repeat in VASP isn't wholly independent. "}, "run_times": ["melt and quench of 2 cells with the learned potential PET-MAD, 64 runs (164 atoms): 2,642 to 5,636 s each on 4 vCPUs (AMD EPYC, Intel Xeon).", "r²SCAN relaxation in our DFT code, 128 runs (164 atoms): 145 to 1,518 s each on 16 vCPUs (AMD EPYC, Intel Xeon).", "HSE06 single point in our DFT code, 4 runs (164 atoms): 459 to 726 s each on 16 vCPUs (AMD EPYC)."]}